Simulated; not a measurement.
{"formula": "Ag2SO4", "space_group": "Fddd", "property": "relaxed structure and ground state", "method": {"name": "LAK", "program": "VASP 6.6.1", "in_general": "The crystal is relaxed with density functional theory in VASP, a plane-wave PAW code, using LAK, a meta-GGA functional, with spin. DFT starts from a learned potential's guess (PET-MAD or PET-OMat) where that lies near the starting structure, and from the starting structure too where the guess goes far. A few collinear magnetic orders are tried wherever a moment survives, and the relaxation keeps the starting symmetry unless such an order lowers it. All this is at 0 K, for perfectly ordered crystals, without zero-point energy, spin–orbit coupling, a Hubbard U or long-range dispersion forces. VASP gives the energies, forces and stresses, and our own optimiser moves the atoms and the cell, with the stress corrected for the finite cutoff."}, "values": {"volume_Å3_per_atom": 14.1, "density_g_per_cm3": 5.25, "formation_energy_eV_per_atom": -1.14, "band_gap_eV": 1.88, "least_direct_gap_eV": 2.0, "magnetic_order": "none"}, "structure": {"origin_choice": 2, "cell": {"a": 5.821, "b": 10.613, "c": 12.78}, "sites": [["Ag", "16f", 0.125, 0.4388, 0.125], ["S", "8a", 0.125, 0.125, 0.125], ["O", "32h", 0.0209, 0.2929, 0.442]], "relaxed_in": "LAK", "starting_structure": "a measured one from the Crystallography Open Database", "before_relaxation": {"space_group": "Fddd", "origin_choice": 2, "cell": {"a": 5.796, "b": 10.224, "c": 12.667}, "sites": [["Ag", "16f", 0.125, 0.4437, 0.125], ["S", "8a", 0.125, 0.125, 0.125], ["O", "32h", 0.0192, 0.2888, 0.4429]]}}, "measured": ["Measured at an unlisted temperature: a = 5.796 Å, b = 10.224 Å and c = 12.667 Å (Brese et al., Journal of Solid State Chemistry, 1990; COD 1509700). The relaxed volume is 5.2% larger. In the measured cell, the relaxed fractional coordinates put every atom within 0.05 Å of its measured place."], "notes_on_the_results": {"notes": ["Relaxed Ag₂SO₄: space group Fddd, 14 atoms in the primitive cell, 14.10 Å³ per atom, 5.25 g/cm³", "Neighbours: Ag has 6 O (2 at 2.42, 2 at 2.49 and 2 at 2.74 Å). S has 4 O at 1.49 Å. O has 1 S at 1.49 Å and 3 Ag (1 at 2.42, 1 at 2.49 and 1 at 2.74 Å). The shortest Ag–Ag distance is 3.21 Å.", "Formation energy: −1.140 eV per atom, from fcc Ag (space group Fm-3m), orthorhombic S₈ (space group Fddd) and O₂ molecules.", "Magnetism: no moments survive from a start with parallel spins.", "Band gap (LAK): 1.88 eV, indirect, from a point near k = (0, 0, 0.71) to Γ. The least direct gap is 2.00 eV, at Γ. Here k is in the reciprocal axes of the conventional cell."]}, "run_times": {"this_calculation": ["VASP, LAK single point, 2 runs (14 atoms): 5.6 min (5×5×5 k-mesh) and 5.7 min (32 k-points, spin-polarised, light settings) on 4 vCPUs (AMD EPYC).", "The learned potential PET-OMat, finite-difference Hessian to precondition DFT's relaxation (14 atoms): 13 s on 4 vCPUs (AMD EPYC).", "VASP, LAK relaxation (14 atoms, 32 k-points, 6 steps): 19 min on 4 vCPUs (AMD EPYC).", "VASP, LAK single point with band energies (14 atoms, 4×4×4 k-mesh, bands at 85 k-points): 4.3 min on 16 vCPUs (AMD EPYC).", "Together these used 3.2 vCPU-hours."]}}